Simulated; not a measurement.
{"formula": "Ti2AlSn", "space_group": "I-4m2", "property": "relaxed structure and formation energy", "method": {"name": "r²SCAN", "program": "dft", "known_error": "On alloys and other crystals with few anions or none in our tests, it missed measured formation enthalpies by 0.05 eV per atom and volumes by 1.5% on average. Its competing phases and elements may have used any of our builds. Put on one zero, their energies agreed within 0.13 meV per atom in nine of ten, but about one magnetic run in fifty ended in another state."}, "notes": ["A learned potential took the relaxation's first steps, and DFT finished it. No distortion of lower symmetry was looked for, except any that an order of spins or orbitals brings, so the crystal may be unstable against one.", "The values with spin–orbit coupling rest on a further run, with no atom moved. All the others leave it out.", "The hull is built from a list of measured and predicted phases of these elements, in the same method. Most of those were relaxed by a learned potential and then loosely by DFT, which in a few left the potential's cell as it was.", "In our tests the cohesive energies of 22 transition metals missed by 0.4 eV per atom on average, and a compound carries its elements' errors in proportion.", "The states at the Fermi level are averaged over about 0.1 eV.", "A label such as Ti1 counts that element's sites, in the structure's order.", "The formation energy is relative to ω-Ti (lower in r²SCAN than its usual form), fcc Al and grey Sn.", "Our list of phases has no other structure of this formula, so none was compared.", "r²SCAN puts grey tin, the reference for Sn, about 0.1 eV per atom too far below white tin, the metal (against the real difference in Mehl et al., arXiv:2010.07168). So a metal's formation energy can be about 0.1 eV too high for each Sn atom, as our fit to measured intermetallics also finds, with a wide scatter. That changes its energy above the hull only where elemental Sn is a competing phase."], "values": {"formation_energy_eV_per_atom": -0.374, "energy_above_hull_meV_per_atom": 68, "cohesive_energy_eV_per_atom": 4.43, "band_gap_eV": 0.0, "states_at_fermi_level_per_eV_per_atom": 0.61, "unenhanced_sommerfeld_coefficient_mJ_per_K2_per_mol_of_atoms": 1.43, "density_g_per_cm3": 5.68, "volume_Å3_per_atom": 17.66, "magnetic_order": "none", "formation_energy_with_spin_orbit_eV_per_atom": -0.374, "band_gap_with_spin_orbit_eV": 0.0, "states_at_fermi_level_with_spin_orbit_per_eV_per_atom": 0.61, "dimensions_of_bonding": 3, "is_polar": false, "nearest_neighbours_Å": {"Ti–Al": 2.8, "Ti–Sn": 2.8}, "neighbours": {"Ti1": "4 Al at 2.80 Å, 4 Ti at 3.00 Å and 4 Sn at 3.00 Å [cuboctahedron]", "Ti2": "4 Sn at 2.80 Å, 4 Ti at 3.00 Å and 4 Al at 3.00 Å [cuboctahedron]", "Al": "8 Ti (4 at 2.80 and 4 at 3.00 Å) and 4 Sn at 3.00 Å [cuboctahedron]", "Sn": "8 Ti (4 at 2.80 and 4 at 3.00 Å) and 4 Al at 3.00 Å [cuboctahedron]"}, "shortest_distances_of_other_pairs_Å": {"Al–Al": 3.97, "Sn–Sn": 3.97}, "lowest_mixture_of_other_formulas": [{"formula": "Ti5AlSn3", "space_group": "P6_3/mcm", "share_of_atoms": 0.75, "formation_energy_eV_per_atom": -0.432, "structure_is_by_analogy": true}, {"formula": "TiAl2", "space_group": "I4_1/amd", "share_of_atoms": 0.25, "formation_energy_eV_per_atom": -0.471, "structure_is_from": "the Materials Project"}], "energy_above_that_mixture_meV_per_atom": 68}, "structure": {"cell": {"a": 3.966, "c": 8.983}, "sites": [["Ti", "2a", 0, 0, 0], ["Ti", "2c", 0, 0.5, 0.25], ["Al", "2b", 0, 0, 0.5], ["Sn", "2d", 0, 0.5, 0.75]], "relaxed_in": "r²SCAN", "before_relaxation": {"source": "a calculated one from the Alexandria database", "space_group": "I-4m2", "cell": {"a": 3.979, "c": 9.022}, "sites": [["Ti", "2a", 0, 0, 0], ["Ti", "2c", 0, 0.5, 0.25], ["Al", "2b", 0, 0, 0.5], ["Sn", "2d", 0, 0.5, 0.75]]}}, "notes_on_the_results": {"notes": ["No lower state came from starting with parallel or opposed spins."]}, "run_times": {"relaxation_and_ground_state": ["The learned potential PET-MAD, first guess at the structure, which DFT may not use (4 atoms): 13 s on 4 vCPUs (AMD EPYC).", "r²SCAN single point, 8 runs: from 8 s (4 atoms, 512 k-points, light settings) to 33 s (8 atoms, 256 k-points, spin-polarised, light settings) on 4 vCPUs (AMD EPYC), summing to 2.1 min.", "r²SCAN relaxation (4 atoms, 512 k-points, 5 steps): 14 s on 4 vCPUs (AMD EPYC).", "r²SCAN relaxation (4 atoms, 3,200 k-points, 5 steps): 14 s on 16 vCPUs (AMD EPYC).", "r²SCAN single point with band energies (4 atoms, 600 k-points, bands at 278 k-points): 12 s on 4 vCPUs (AMD EPYC).", "r²SCAN single point with density of states (4 atoms, 2,025 k-points): 10 s on 4 vCPUs (AMD EPYC).", "r²SCAN+SOC single point with density of states (4 atoms, 2,025 k-points): 19 s on 16 vCPUs (AMD EPYC).", "Together these used 20 vCPU-minutes."]}}